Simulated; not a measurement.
{"formula": "NbCrP", "space_group": "P-62m", "property": "plasma frequency and Fermi velocity", "method": {"name": "r²SCAN", "program": "The DFT code and BoltzTraP2 26.3.1", "known_error": "In our tests on 28 metals, its plasma frequencies missed the measured ones by 13% in the median and were mostly too high, most of all in the magnets Fe and FeSn, at 1.7 and 2.6 times the measured."}, "notes": ["BoltzTraP2 interpolated the bands from 1008 irreducible k-points. The sums over the Fermi surface are at 300 K, without spin–orbit coupling. The plasma frequency is Drude's, unscreened. All electrons are taken to have one mean free path λ, which isn't calculated. Correlations that make electrons heavier are left out.", "These are the figures of the magnetic order that is given, and can change much with that order.", "The remaining notes are on the crystal's structure and ground state.", "r²SCAN puts the magnetic metals Cr, Fe and Co too low in energy beside many of their compounds, so one that has been made can seem unstable, most of all where that element is among its competing phases.", "r²SCAN can give a metal moments that are too large, or that the real one lacks, and can choose the wrong order."], "caution": "The crystal's structure or ground state is in some doubt; see the notes after the results.", "values": {"plasma_frequency_eV": 1.83, "rms_fermi_velocity_1e5_m_per_s": 1.82, "resistivity_times_mean_free_path_1e-16_ohm_m2": 28.7, "lowest_plasma_frequency_eV": 1.67, "highest_plasma_frequency_eV": 2.12, "resistivity_times_mean_free_path_along_best_axis_1e-16_ohm_m2": 21.8, "resistivity_times_mean_free_path_along_worst_axis_1e-16_ohm_m2": 34.2}, "structure": {"cell": {"a": 6.364, "c": 3.507}, "sites": [["Nb", "3f", 0.4113, 0, 0], ["Cr", "3g", 0.7542, 0, 0.5], ["P", "1a", 0, 0, 0], ["P", "2d", "1/3", "2/3", 0.5]], "relaxed_in": "r²SCAN", "starting_structure": "a calculated one from the Open Quantum Materials Database"}, "ground_state": {"method": "r²SCAN", "program": "dft", "energy_above_hull_meV_per_atom": 25, "magnetic_order": "antiferromagnetic"}, "notes_on_the_results": {"notes": ["The plasma frequency is 1.67 eV in the ab plane and 2.12 along c, with a root mean square of 1.83. On their own k-mesh, these sums have 0.53 states per eV and atom at the Fermi level.", "The resistivity times λ is 34.2 × 10⁻¹⁶ Ω m² in the ab plane and 21.8 along c, with a harmonic mean of 28.7.", "The remaining notes are on the crystal's structure and ground state.", "The crystal lies 25 meV per atom above another structure of this formula, one from the Materials Project in space group Pnma.", "A non-collinear magnetic order, of which none was calculated, is likely to be lower.", "In its magnetic order, a distortion strains the crystal by up to 0.3% and shifts atoms by up to 0.03 Å, which is averaged out in the structure that is given."]}, "run_times": {"this_property": ["r²SCAN single point with band energies, 8 runs (18 atoms, 480 k-points, spin-polarised): from 43 s (bands at 66 k-points) to 2.2 min (bands at 504 k-points) on 16 vCPUs (AMD EPYC), summing to 13 min.", "BoltzTraP2, band interpolation and Boltzmann transport, 4 runs (18 atoms): from 6 s (18 bands, 66 irreducible k-points) to 11 s (20 bands, 1,008 irreducible k-points) on 4 vCPUs (AMD EPYC), summing to 30 s.", "Together these used 3.5 vCPU-hours."]}}